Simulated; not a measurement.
{"title": "Na dissolved in RhSi", "series": ["Guests in RhSi, between the sites", "Guests in RhSi, on the Rh site", "Guests in RhSi, on the Si site", "Na in silicides, between the sites", "Na in silicides, on a metal's site", "Na in silicides, on a non-metal's site"], "method": "Plane-wave PAW DFT in our DFT code, in a neutral periodic cell of the ideal crystal, of fixed size, at 0 K, with no zero-point energy or spin–orbit coupling. The learned potential PET-OMat-S 1.0 proposed starting structures, and gives none of the values. r²SCAN relaxed them with quicker settings: a 2×2×2 k-mesh, a smearing of 0.2 eV, coarser grids, larger cores for a host's late metals, and plane waves that fade out around 390 eV. r²SCAN's energies are single points at those structures, on a 6×6×5 mesh (interpolated from a coarser one) with that cutoff at 450 eV and a search for lower electronic and magnetic states, and are extrapolated from a smearing of 0.1 eV to none. PBEsol, RPBE and optB86b-vdW gave single points on the coarse mesh, with spin only where r²SCAN has moments and with those structures stretched to each one's own lattice, and take r²SCAN's correction for the mesh.", "definitions": "A solution energy is that of putting one guest atom in the crystal, and is positive where that costs energy. The guest comes from body-centred cubic Na. A removed host atom goes to a reservoir at either of two limits. Each is where the host meets that pure element (face-centred cubic Rh; diamond-cubic Si) or, if that comes first, where the other element's vacancies cost nothing. Each method has its own limits, which are named as in r²SCAN. These are outer bounds, which ignore antisites, the host's other compounds and any that the guest would form. A relaxation volume is by how much the defect would swell the crystal at a fixed shape (which the bulk modulus also assumes), from the cell's pressure. The strain energy is roughly what that swelling would take off the solution energy, and hasn't been taken off. A route's highest saddle includes the making of any vacancy, and so is its activation energy in equilibrium, along its easiest direction. Routes and sites that aren't listed aren't compared, and may be lower.", "known_errors": "These solution energies haven't been checked against measurements. Interstitials' barriers in compounds haven't been checked against measurements. In compounds, activation energies were on average 51% off the measured ones, and 9 of 10 were too high. That misses our mark for the values. In tests, a final mesh 1.6 times as dense moved 9 solution energies by 0.03 eV on average (0.9% of their size, and 0.06 eV at most). Cells of twice the size moved 15 solution energies by 0.05 eV on average (1.4% of their size, and 0.19 eV at most). VASP in our DFT code's place moved 9 solution energies by 0.01 eV on average (0.3% of their size, and 0.03 eV at most).", "doubts": ["Some of these results are doubtful; see the notes after them."], "host": {"name": "RhSi", "structure": "MnP type", "space_group": "Pnma (62)", "r²SCAN lattice constants, Å": [5.545, 3.092, 6.376], "r²SCAN bulk modulus, GPa": 218, "supercell": "96 sites, at least 11.26 Å from their images", "formation energy, eV per atom": {"r²SCAN": -0.85, "PBEsol": -0.88, "RPBE": -0.79, "optB86b-vdW": -0.78}, "r²SCAN mean Bader charges, e": {"Rh": -0.81, "Si": 0.81}, "r²SCAN chemical potentials, in eV from the pure elements'": {"Rh-rich": {"Rh": 0.0, "Si": -1.69}, "Si-rich": {"Rh": -1.69, "Si": 0.0}}}, "sites": {"on the Rh site": {"solution energy, eV": {"against pure Rh": {"r²SCAN": 3.65, "PBEsol": 3.78, "RPBE": 3.6, "optB86b-vdW": 3.42}, "Rh-rich": {"r²SCAN": 3.65, "PBEsol": 3.78, "RPBE": 3.6, "optB86b-vdW": 3.42}, "Si-rich": {"r²SCAN": 1.96, "PBEsol": 2.01, "RPBE": 2.02, "optB86b-vdW": 1.85}}, "agreement": "r²SCAN, PBEsol, RPBE and optB86b-vdW put its value against pure Rh from 3.42 to 3.78 eV, a spread of 10% of r²SCAN's value.", "in r²SCAN": {"guest's nearest atoms' distances, Å": {"Si": [2.54, 2.58, 2.58, 2.64, 2.64, 2.78], "Rh": [2.81, 2.83, 2.88, 2.88, 3.12, 3.12]}, "guest's Bader charge, e": 0.75, "guest's Bader volume, Å³": 6.5, "guest's moment, μB": 0.0, "relaxation volume, Å³": 7.8, "those distances in the perfect crystal, Å": {"Si": [2.41, 2.41, 2.42, 2.47, 2.51, 2.51], "Rh": [2.84, 2.84, 3.01, 3.01, 3.09, 3.09]}, "guest's distance from the site, Å": 0.15, "largest move of a host atom, Å": 0.21, "strain energy of the fixed cell, eV": 0.03, "atoms around the guest (x y z from it, Å)": "Si -1.92 0.00 -1.66; Si 1.81 1.65 -0.81; Si 1.81 -1.65 -0.81; Si -1.13 1.64 1.74; Si -1.13 -1.64 1.74; Si 1.11 0.00 2.55; Rh 2.71 0.00 0.75; Rh -2.72 0.00 0.78; Rh -0.05 1.57 -2.42; Rh -0.05 -1.57 -2.42; Rh -0.01 3.12 0.16; Rh -0.01 -3.12 0.16"}}, "on the Si site": {"solution energy, eV": {"against pure Si": {"r²SCAN": 3.27, "PBEsol": 3.6, "RPBE": 3.28, "optB86b-vdW": 3.22}, "Rh-rich": {"r²SCAN": 1.57, "PBEsol": 1.83, "RPBE": 1.7, "optB86b-vdW": 1.65}, "Si-rich": {"r²SCAN": 3.27, "PBEsol": 3.6, "RPBE": 3.28, "optB86b-vdW": 3.22}}, "agreement": "r²SCAN, PBEsol, RPBE and optB86b-vdW put its value against pure Si from 3.22 to 3.60 eV, a spread of 12% of r²SCAN's value.", "in r²SCAN": {"guest's nearest atoms' distances, Å": {"Rh": [2.52, 2.6, 2.6, 2.61, 2.61, 2.67], "Si": [2.77, 2.77, 3.05, 3.05]}, "guest's Bader charge, e": 0.74, "guest's Bader volume, Å³": 6.6, "guest's moment, μB": 0.0, "relaxation volume, Å³": 6.1, "those distances in the perfect crystal, Å": {"Rh": [2.41, 2.41, 2.42, 2.47, 2.51, 2.51], "Si": [2.66, 2.66, 3.09, 3.09]}, "guest's distance from the site, Å": 0.15, "largest move of a host atom, Å": 0.22, "strain energy of the fixed cell, eV": 0.02, "atoms around the guest (x y z from it, Å)": "Rh 1.74 0.00 -1.83; Rh 1.65 1.75 0.99; Rh 1.65 -1.75 0.99; Rh -1.25 1.64 1.61; Rh -1.25 -1.64 1.61; Rh -1.21 0.00 -2.38; Si -2.22 1.50 -0.71; Si -2.22 -1.50 -0.71; Si -0.15 3.05 0.00; Si -0.15 -3.05 0.00"}}, "added, as an interstitial": {"solution energy, eV": {"r²SCAN": 4.39, "PBEsol": 4.66, "RPBE": 4.39, "optB86b-vdW": 4.35}, "agreement": "r²SCAN, PBEsol, RPBE and optB86b-vdW put it from 4.35 to 4.66 eV, a spread of 7% of r²SCAN's value.", "in r²SCAN": {"form": "The guest is on a site of Si, 0.4 Å from its centre. An atom of Si (2.4 Å from the guest) lies off the sites, 2.29 Å from an atom of Rh.", "guest's nearest atoms' distances, Å": {"Si": [2.39, 2.69, 2.69], "Rh": [2.4, 2.43, 2.76, 2.76, 2.93, 2.93]}, "guest's Bader charge, e": 0.75, "guest's Bader volume, Å³": 6.4, "guest's moment, μB": 0.0, "relaxation volume, Å³": 19.7, "atoms around the guest (x y z from it, Å)": "Si 0.19 0.00 -2.38; Rh 1.86 0.00 1.51; Rh -1.22 0.00 2.10; Si -2.19 1.52 0.33; Si -2.19 -1.52 0.33; Rh 1.63 1.69 -1.45; Rh 1.63 -1.69 -1.45; Rh -1.17 1.81 -1.98; Rh -1.17 -1.81 -1.98; Si -0.09 3.11 -0.36; Si -0.09 -3.11 -0.36; Si 0.60 1.49 2.88; Si 0.60 -1.49 2.88", "strain energy of the fixed cell, eV": 0.2}}}, "compared": {"Rh-rich": {"lowest of these sites": {"r²SCAN": "Si site", "PBEsol": "Si site", "RPBE": "Si site", "optB86b-vdW": "Si site"}, "each route's highest saddle over the guest on its lowest site, eV": {"as an interstitial": {"r²SCAN": 3.98, "PBEsol": 3.88, "RPBE": 3.8, "optB86b-vdW": 3.65}, "by Si vacancies": {"r²SCAN": 2.02, "PBEsol": 2.2, "RPBE": 1.83, "optB86b-vdW": 2.14}}, "lowest of these routes": {"r²SCAN": "by Si vacancies", "PBEsol": "by Si vacancies", "RPBE": "by Si vacancies", "optB86b-vdW": "by Si vacancies"}}, "Si-rich": {"lowest of these sites": {"r²SCAN": "Rh site", "PBEsol": "Rh site", "RPBE": "Rh site", "optB86b-vdW": "Rh site"}, "each route's highest saddle over the guest on its lowest site, eV": {"as an interstitial": {"r²SCAN": 3.59, "PBEsol": 3.71, "RPBE": 3.48, "optB86b-vdW": 3.45}, "by Si vacancies": {"r²SCAN": 5.02, "PBEsol": 5.57, "RPBE": 4.66, "optB86b-vdW": 5.07}}, "lowest of these routes": {"r²SCAN": "as an interstitial", "PBEsol": "as an interstitial", "RPBE": "as an interstitial", "optB86b-vdW": "as an interstitial"}}}, "notes_on_the_results": {"doubts": ["The route by Si vacancies has doubts, which its own record lists."]}, "run_times": ["r²SCAN relaxation of the perfect supercell, in our DFT code (96 atoms): 36 s on 16 vCPUs (AMD EPYC).", "r²SCAN single points at the full cutoff, on the fine mesh with a search for lower electronic states, and on the coarse mesh, in our DFT code, 9 runs (96 to 97 atoms): 26 to 65 s each on one H100.", "single points in PBEsol, RPBE, optB86b-vdW, in our DFT code, 4 runs (96 to 97 atoms): 8 to 29 s each on one H100.", "relaxations of a reference crystal or molecule in each functional, in our DFT code, 8 runs (1 to 8 atoms): 6 to 69 s each on 8 vCPUs (AMD EPYC).", "a search for single sites' forms with the learned potential PET-OMat-S 1.0, which only proposes structures, 2 runs (96 atoms): 60 to 73 s each on 4 vCPUs (AMD EPYC).", "r²SCAN relaxations of one site, in our DFT code, 2 runs (96 atoms): 57 to 61 s each on 8 vCPUs (AMD EPYC 9755, Intel Xeon 6975P-C).", "a search for forms and paths with the learned potential PET-OMat-S 1.0, which only proposes structures (97 atoms): 470 s on 8 vCPUs (Intel Xeon).", "a stretch of the search for the lowest path, which is many r²SCAN relaxations and elastic bands, in our DFT code (97 atoms): 192 s on one H100."]}